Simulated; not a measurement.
{"formula": "K2Ti6O13", "space_group": "C2/m", "property": "the gap in a hybrid whose share of exact exchange follows the crystal's screening", "method": {"name": "a dielectric-dependent hybrid, starting from the crystal as relaxed in r²SCAN", "program": "dft", "run_in": "DD-r²SCANH", "in_general": "DD-r²SCANH is r²SCAN with a share 1/ε∞ of exact exchange at every range. Elements beyond Ni bring spin–orbit coupling, except beside some lanthanides. Zero-point motion, narrowing wide gaps by up to 1 eV, is omitted. Allowing for both, over 39 solids (Riemelmoser et al., 2026, Nat. Commun. 17, 8323) its mean error was 0.1 eV for gaps under 4.5 eV and 0.4 above. HSE06 rivals it only below 2 eV. The DFT code gives the permittivity and the levels, and our own scripts find the band edges among them.", "caveats": ["This hybrid has no fitted number, but its authors chose r²SCAN as its base by agreement with measured band gaps, and this crystal may have been among those compared."]}, "notes": ["The DFT code calculated the crystal as relaxed in r²SCAN, with no atom moved, in the dielectric-dependent hybrid DD-r²SCANH, which here is r²SCAN with 20.9% exact exchange at every range."], "values": {"band_gap_by_DD-r²SCANH_in_eV": 5.17, "excess_of_the_least_direct_gap_over_the_band_gap_by_DD-r²SCANH_in_eV": 0.07, "electronic_permittivity_by_r²SCAN": 4.79}, "structure": {"cell": {"a": 15.625, "b": 3.787, "c": 9.138, "beta": 99.81}, "sites": [["K", "4i", 0.4545, 0, 0.2448], ["Ti", "4i", 0.1146, 0, 0.0965], ["Ti", "4i", 0.1709, 0, 0.4376], ["Ti", "4i", 0.2319, 0, 0.7761], ["O", "2a", 0, 0, 0], ["O", "4i", 0.0779, 0, 0.2908], ["O", "4i", 0.1346, 0, 0.6159], ["O", "4i", 0.1669, 0, 0.9157], ["O", "4i", 0.2392, 0, 0.2406], ["O", "4i", 0.2965, 0, 0.5716], ["O", "4i", 0.3581, 0, 0.887]], "relaxed_in": "r²SCAN", "starting_structure": "a measured one from the Crystallography Open Database"}, "notes_on_the_results": {"notes": ["That share is the inverse of the electronic permittivity, which by perturbation theory in r²SCAN is 4.79, the mean of the principal values 4.21, 4.85 and 5.31.", "Band gap in DD-r²SCANH, without spin–orbit coupling: 5.17 eV, indirect, from the zone-boundary point k = (0.5, 0.5, −0.5) to a point near k = (1, 0.2, 0). The least direct gap is 5.24 eV, at a point near k = (1, 0.38, 0). Here k is in the reciprocal axes of the conventional cell."]}, "run_times": {"this_calculation": ["r²SCAN DFPT permittivity and Born charges with their ground state (21 atoms, 36 k-points, further k-points of its own for the field's response): 15 s on 16 vCPUs (AMD EPYC).", "r²SCAN-based global hybrid single point with band energies (21 atoms, 25 k-points, bands at 8 k-points): 2.0 min on 16 vCPUs (Intel Xeon).", "Together these used 37 vCPU-minutes."]}}